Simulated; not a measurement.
{"formula": "CaPdF4", "space_group": "I4/mcm", "property": "spin–orbit splittings at the band edges", "method": {"name": "r²SCAN with spin–orbit coupling", "program": "dft", "known_error": "In our tests on 11 semiconductors with no atom heavier than tellurium, r²SCAN's split-off energies were typically 5% under the measured ones (in Carrier and Wei, arXiv:cond-mat/0403409), while its gaps are usually too narrow, and its spin splittings have had only one test against measurement (Sakano et al., arXiv:1205.3005)."}, "notes": ["The bands, and so the gap, were made self-consistent with spin–orbit coupling, with no atom moved.", "The crystal has an inversion, which with time reversal keeps every level twofold, so no band's spins are split.", "Coordinates of k are in the reciprocal axes of the conventional cell.", "The remaining notes are on the crystal's structure and ground state.", "In our tests on compounds of Rh, Ir, Pd, Pt or Au with oxygen or a halogen, the gap in r²SCAN was typically 30 to 50% narrower than HSE06's, which may itself be too wide."], "caution": "The crystal's structure or ground state is in some doubt; see the notes after the results.", "values": {"r²SCAN_gap_without_the_coupling_eV": 1.48, "r²SCAN_gap_with_the_coupling_eV": 1.45, "valence_top_at": "zone-boundary point k = (0.5, 0.5, 0)", "conduction_bottom_at": "zone-boundary point k = (0.5, 0.5, 0)", "valence_spin_splitting_meV": 0, "valence_spin_splitting_coefficient_α_eV_Å": 0, "conduction_spin_splitting_meV": 0, "conduction_spin_splitting_coefficient_α_eV_Å": 0}, "structure": {"cell": {"a": 5.529, "c": 10.527}, "sites": [["Ca", "4a", 0, 0, 0.25], ["Pd", "4d", 0, 0.5, 0], ["F", "16l", 0.1766, 0.6766, 0.136]], "relaxed_in": "r²SCAN", "starting_structure": "a calculated one from the Materials Project"}, "ground_state": {"method": "r²SCAN", "program": "dft", "energy_above_hull_meV_per_atom": 8, "magnetic_order": "none"}, "notes_on_the_results": {"notes": ["Without the coupling, neither edge is a threefold level that lies clear of the other bands, so no split-off energy is given.", "The remaining notes are on the crystal's structure and ground state.", "Learned potentials relaxed some other structures of this formula and put them higher, and DFT didn't calculate them, so one may still be lower."]}, "run_times": {"this_property": ["r²SCAN+SOC single point with band energies (12 atoms, 75 k-points, with a search for the band edges): 23 s on 16 vCPUs (Intel Xeon)."]}}